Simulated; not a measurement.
{"formula": "AgIn4Sn", "space_group": "Fddd", "property": "optical response and colour of a metal", "method": {"name": "r²SCAN", "program": "dft", "known_error": "In our tests on 21 metals, its reflectance near 633 nm missed the measured one by 4 percentage points in the median, but by 19 to 28 in copper, TiN and AuAl₂, and in an earlier test by 38 in VN."}, "notes": ["The spectrum is that of independent particles, without local fields or spin–orbit coupling. The free electrons' damping isn't calculated, but taken as 0.1 eV. The transitions between bands are smeared by 0.1 eV, and their lifetimes, which would smooth peaks and dips, are left out.", "A reflectance is a flat surface's at normal incidence, and the colour is that of its mirror reflection in daylight. They and ε are means over polarisations. The film is free-standing and has that mean ε, and the sunlight is AM1.5G. The sphere is far smaller than the wavelength, and a value for a range is a mean over photon energy.", "The lowest plasmon is taken as the first energy at which ε₁ rises through zero with an ε₂ under 2, or under 5 if that zero is sharp. The strongest peak of energy loss can lie far higher. Over 8 eV ε₁ often grazes zero, so the plasmon can be many eV wide, and another zero could have counted. Its energy hasn't been tested against measurement.", "The remaining notes are on the crystal's structure and ground state.", "The crystal's relaxation began in space group C2/c with 12 atoms in the primitive cell, and ended within 0.03 Å of the higher symmetry of space group Fddd.", "r²SCAN puts grey tin, the reference for Sn, about 0.1 eV per atom too far below white tin, the metal (against the real difference in Mehl et al., arXiv:2010.07168). So a metal's formation energy can be about 0.1 eV too high for each Sn atom, as our fit to measured intermetallics also finds, with a wide scatter. That changes its energy above the hull only where elemental Sn is a competing phase."], "structure": {"origin_choice": 2, "cell": {"a": 6.177, "b": 11.186, "c": 17.343}, "sites": [["Ag", "8a", 0.125, 0.125, 0.125], ["In", "32h", 0.1247, 0.3633, 0.0349], ["Sn", "8b", 0.125, 0.125, 0.625]], "relaxed_in": "r²SCAN", "starting_structure": "a calculated one from the Alexandria database"}, "values": {"unscreened_plasma_energy_of_free_electrons_eV": 7.27, "least_unscreened_plasma_energy_over_polarisations_eV": 6.94, "polarisation_of_plasmon_and_onset": "none, as they are those of the mean ε", "lowest_plasmon_eV": 11.22, "interband_onset_eV": null, "reflectance_percent": {"450 nm": 85, "550 nm": 85, "633 nm": 86, "650 nm": 86}, "permittivity_at_633_nm": {"ε1": -36, "ε2": 18}, "interband_ε2": {"0.5 eV": 173, "0.75 eV": 91, "1 eV": 65, "1.25 eV": 49, "1.5 eV": 36, "2 eV": 17, "3 eV": 6.1, "5 eV": 1.7}, "plasmonic_quality_−ε1/ε2_at_633_nm": 2.0, "colour_CIELAB": {"L*": 94, "a*": 0, "b*": 0, "C*": 0}, "sunlight_absorbed_by_an_opaque_piece_percent": 13, "daylight_through_a_10_nm_film_percent": 15, "width_of_hyperbolic_range_eV": 0.0, "absorption_of_a_small_sphere_in_water_um2_per_um3": {"400 to 700 nm": 5.6, "700 to 1350 nm": 1.3}, "mean_interband_ε2_from_800_to_2500_nm": 74}, "ground_state": {"method": "r²SCAN", "program": "dft", "energy_above_hull_meV_per_atom": 92, "magnetic_order": "none"}, "notes_on_the_results": {"notes": ["The free electrons' plasma energy is 7.27 eV (7.4 along a, 7.5 along b and 6.9 along c). With the transitions between bands, the lowest plasmon lies at 11.22 eV, where the mean ε₁ rises through zero and ε₂, with the free electrons' part, is 0.35.", "The mean ε₂ of the transitions between bands is already over 1 at 0.3 eV, the lowest energy that is looked at, so no onset is given. A clear window, in which it stays under 1 just above the plasmon, is looked for only where the plasmon lies under 5 eV.", "At 633 nm, depending on the polarisation, it reflects 84% along a, 85% along b and 90% along c, a contrast of 6 points.", "The absorption of a small sphere of it in water has no strong, clear peak between 0.5 and 5 eV, but rises to 165 μm² per μm³ by 5 eV. The sphere's plasmon needs ε₁ near −3.5 and a small ε₂."]}, "run_times": {"this_property": ["r²SCAN single point with independent-particle optics (12 atoms, 192 k-points, 96-point k-mesh for the optics, 171 bands, k·p interpolation between the k-points): 59 s on 16 vCPUs (AMD EPYC)."]}}